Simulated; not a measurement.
{"formula": "CsK2CeI6", "space_group": "R3", "property": "refractive index and optical absorption", "method": {"name": "r²SCAN+U by independent particles, moved to HSE06's gap, without excitons, local fields, phonons or spin–orbit coupling", "program": "dft", "known_error": "We have no test on magnets, and in our tests on 54 other crystals with direct gaps over 1.2 eV, it missed the refractive index measured below the gap by 3% on average."}, "notes": ["Spin–orbit coupling, which is left out, splits a partly filled f shell, and may change the gap and this spectrum markedly.", "The onsets share the error of HSE06's gap. We have no test on such magnets, and in our tests on 44 magnetic insulators of 3d metals HSE06 missed the measured gap by 0.7 eV on average.", "Coordinates of k are in the reciprocal axes of the conventional cell.", "The remaining notes are on the crystal's structure and ground state.", "In our tests on UO₂, CeO₂ and CeF₃, the gap in r²SCAN+U was about 1 to 3 eV too narrow (against the measured gaps in Chen and Kaltsoyannis, J. Phys. Chem. C 126, 11426, 2022; Lukens et al., Chemical Science, 2023; and Itoh et al., Journal of Luminescence, 2009).", "r²SCAN+U can choose the wrong magnetic order, or give one to a crystal that really has none."], "caution": "Some of these results are doubtful; see the notes after them.", "values": {"refractive_index_at_long_wavelengths": 1.65, "electronic_permittivity": 2.73, "refractive_index_at_589_nm": 1.68, "birefringence_at_long_wavelengths": 0.002, "birefringence_at_589_nm": 0.002, "abbe_number": 36, "onset_of_direct_absorption_at_1_per_μm_eV": 5.03, "onset_above_band_gap_eV": 0.63, "onset_of_direct_absorption_at_10_per_μm_eV": 5.97, "direct_absorption_at_589_nm_per_μm": 0, "efficiency_of_an_ideal_solar_cell_0.5_μm_thick_by_direct_absorption_percent": 0.0}, "structure": {"cell": {"a": 8.843, "c": 23.456}, "sites": [["Cs", "3a", 0, 0, 0], ["K", "3a", 0, 0, 0.1974], ["K", "3a", 0, 0, 0.7161], ["Ce", "3a", 0, 0, 0.5186], ["I", "9b", 0.0432, 0.3556, 0.1117], ["I", "9b", 0.0755, 0.7037, 0.2705]], "relaxed_in": "r²SCAN+U (U = 1 eV on Ce)", "starting_structure": "a calculated one from the Alexandria database"}, "ground_state": {"method": "r²SCAN+U", "program": "dft", "energy_above_hull_meV_per_atom": 34, "magnetic_order": "ferromagnetic", "kind_of_order_is_decided_in_this_method": false}, "notes_on_the_results": {"notes": ["Every transition is moved up by 2.29 eV, which makes the least direct gap 4.40 eV, as in HSE06. That is also its band gap.", "The transition across r²SCAN+U's least direct gap, at the zone-boundary point k = (0, 0, 1.5), is forbidden or nearly so: its Kane energy 2|p|²/m is under 0.01 eV. The first transition at that point whose mean Kane energy is 1 eV or more lies 2.32 eV higher.", "Direct absorption that is under 1 per μm, but can still matter in a thick piece, begins at the least direct gap of 4.40 eV.", "Up to 11 eV, the mean ε₂, smoothed by 0.1 eV, has 6 peaks, of which the lowest in energy and the most prominent are 0.26 at 5.1 eV, 3.6 at 7.0 eV, 3.6 at 8.2 eV and 4.9 at 8.9 eV.", "The shift exceeds the gap that it corrects, so the strength of the absorption near the edge is uncertain. Where that absorption is strong, the index is uncertain too, even at long wavelengths. In a magnet one shift for all transitions is crude, and those within an ion's own shell, which colour many such crystals, are missing. If p, d or f levels of I form a band edge, spin–orbit coupling mixes them, which can brighten a weak or forbidden transition, though not one that parity forbids. r²SCAN+U misplaces the f levels of Ce, so the transitions from or to them are unreliable.", "The remaining notes are on the crystal's structure and ground state.", "The magnetic order is undecided, since the lowest states are too close to rank with confidence. The spins lie 8.8 Å or more apart and hardly couple, so they would be paramagnetic at all but the lowest temperatures."]}, "run_times": {"this_property": ["HSE06 single point with band energies (10 atoms, 16 k-points, bands at 2 k-points, spin-polarised): 3.5 min on 16 vCPUs (Intel Xeon).", "r²SCAN+U single point with independent-particle optics, 2 runs (10 atoms, 98 k-points, spin-polarised): 98 s (1 k-point for the optics, 38 empty bands) and 11 min (97 empty bands, k·p interpolation between the k-points) on 16 vCPUs (Intel Xeon).", "Together these used 4.2 vCPU-hours."]}}